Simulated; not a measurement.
{"material": "amorphous SiO₂/largely crystalline HfO₂ with an oxide layer of 75% Pb and 25% Sc", "family": "dipole layers between amorphous silica and largely crystalline hafnia", "design": {"dopant": "Sc", "codopant": "Pb", "share": 75}, "added_cations_1e14_per_cm2": {"Pb": 5.44, "Sc": 1.81}, "method": "Learned potentials made this structure. NEP89 quenched the two films, and PET-MAD relaxed them, and then, with every mass set to 25 u, melted the middle of the stack at 5000 K, held it at 3200 K for 4.5 ps, cooled it to 1400 K in 9 ps and then to 100 K, and relaxed it. r²SCAN at 500 eV (PAW, Γ point, dipole correction) then relaxed it for up to 12 steps, towards 0.12 eV/Å. Atoms tagged 0 stayed where the potentials put them, and those tagged 2 moved as one body. The undoped stacks' and crystalline oxides' values were calculated beforehand in the DFT code, with the same PAW files. A threshold shift is the vacuum step of a blank, which is the same stack with a layer of HfO₂, less this stack's.", "check_against_measurements": "This method missed its check: for six elements, differences between mean shifts were 0.32 V off, where 0.25 was allowed and predicting no change gives 0.44. That supports a large change's direction, and not its size. The other quantities are unchecked. No measured shift was compared for Pb. Measured with Sc alone, in other stacks: −0.05 V for a whole film of its oxide, with fixed charge taken out (Adachi et al., ECS Transactions 11(4), 157, 2007).", "limits": "There is no silicon channel, gate metal or fixed charge, and the layer was put at the interface by hand. The potentials have no explicit long-range electrostatics. PET-MAD's energies favour large dipoles more than r²SCAN's do, so it probably exaggerates differences between layers. The slab's free faces can set its gap. The melt's height is fixed by an assumed volume for each oxide, which the added thickness mostly repeats.", "note": "This is one small glass. Its step scatters from glass to glass by 0.6 to 1.2 V, depending on the layer, so only the mean of many is a prediction. A state's shares are as the DFT code divides it among the atoms, and another division would give other shares.", "zero_of_the_shifts": "The blank only adds HfO₂ to HfO₂, which should shift nothing, yet its vacuum step lies 0.26 ± 0.05 V from that of the stack with no layer, for an unknown cause. So the zero of these shifts is unsure by about that much, and those from the blank were mostly more negative than the measured ones.", "threshold_shift_of_all_cells_V": {"mean": -0.781, "standard_error": 0.069, "cells": 127, "mean_from_the_stack_with_no_layer": -0.507}, "r2SCAN": {"vacuum_step_hafnia_less_silica_eV": -0.516, "slab_gap_eV": 2.781, "highest_filled_state_shares": {"Si": 0.0, "O": 0.81, "Hf": 0.04, "Sc": 0.0, "Pb": 0.15}, "lowest_empty_state_shares": {"Si": 0.02, "O": 0.36, "Hf": 0.03, "Sc": 0.02, "Pb": 0.57}, "threshold_shift_V": -0.106, "largest_force_left_eV_per_angstrom": 0.099, "dopants": {"Pb": {"effective_coordination_number": 3.7, "oxygen_bond_angstrom": 2.384, "share_of_its_oxygens_on_Si": 0.41, "share_of_its_oxygens_on_Hf": 0.59}, "Sc": {"effective_coordination_number": 4.24, "oxygen_bond_angstrom": 2.038, "share_of_its_oxygens_on_Si": 0.67, "share_of_its_oxygens_on_Hf": 0.22}}, "Si_O_Si_bridges": 43, "oxygens_on_one_Si": 10, "O_O_bonds": 0}, "structure_from_the_learned_potentials": {"cell_angstrom": [10.5, 10.5, 30.0], "elements": "Si O O Si Si O O O O Si O O O Si O Si O Si O O O O Si O Si Si Si Si O O Si O O O Si Si Si Si O O O O Si O O O Si O O O O O O O O Si O O O O O O O O O Si O Si O Si O Si O O O Hf O O Hf O Hf Hf Hf O O Hf Hf O Hf O O O Hf O Hf O O O O O Hf Hf O O Hf O Hf O O O O O O Hf Hf O O Hf O O O O O Hf O Hf O O O Hf O Hf O O O Hf Hf O O Hf O O O O Sc O O Pb O O Pb O O Pb Pb Pb O O Sc Pb O", "tags": "01111010111010101101110001110011001101001000010100111111110111100010000121221121212121122221121111212221221111211112212212112222221221121211212111111111111111111", "positions_angstrom": [[6.169, 8.598, 8.73], [0.734, 0.385, 12.022], [9.681, 3.223, 9.764], [9.808, 10.196, 11.417], [8.034, 4.132, 13.334], [3.147, 6.063, 6.971], [2.69, 5.238, 11.195], [7.966, 6.501, 6.228], [5.492, 8.142, 10.145], [7.9, 6.865, 12.329], [0.385, 0.769, 18.932], [3.481, 0.656, 8.391], [7.086, 3.045, 16.235], [1.668, 5.991, 7.661], [6.75, 7.996, 12.567], [1.436, 3.488, 6.362], [0.646, 8.494, 14.159], [1.522, 1.771, 12.445], [7.749, 8.847, 8.921], [6.734, 5.712, 16.256], [5.06, 1.329, 10.402], [1.297, 7.343, 11.843], [9.06, 3.06, 6.708], [9.16, 4.525, 7.352], [2.323, 1.757, 8.578], [10.237, 3.885, 11.102], [3.954, 5.051, 12.187], [1.535, 6.212, 10.687], [2.502, 4.258, 5.349], [5.231, 5.897, 5.571], [8.809, 7.861, 9.665], [7.122, 2.827, 13.621], [0.892, 1.212, 9.1], [1.892, 6.64, 9.141], [5.275, 7.93, 11.764], [7.011, 1.909, 15.019], [6.396, 6.218, 6.715], [0.456, 7.16, 13.248], [6.425, 4.864, 7.652], [9.197, 1.808, 7.741], [9.318, 7.102, 13.065], [5.918, 7.503, 7.57], [6.14, 3.351, 7.075], [2.119, 2.193, 7.026], [5.834, 2.175, 8.145], [3.001, 2.812, 9.627], [3.899, 4.96, 5.998], [8.317, 0.953, 15.222], [10.445, 3.09, 5.767], [4.702, 3.563, 6.326], [0.897, 5.794, 14.033], [3.097, 1.624, 12.023], [0.141, 5.384, 10.728], [1.005, 3.043, 11.615], [4.763, 6.429, 12.042], [3.951, 2.442, 10.906], [4.694, 3.735, 11.516], [9.174, 0.769, 10.344], [7.493, 2.953, 6.193], [3.543, 4.693, 13.7], [8.116, 6.875, 10.742], [9.889, 8.825, 10.456], [1.502, 2.143, 14.031], [9.209, 6.753, 8.559], [0.376, 6.528, 6.74], [5.028, 0.92, 8.809], [8.916, 9.971, 12.726], [9.854, 1.72, 9.223], [5.696, 10.062, 8.309], [9.309, 6.097, 7.11], [1.32, 4.409, 7.722], [7.798, 4.523, 16.161], [7.378, 10.121, 22.834], [7.697, 8.716, 18.829], [2.124, 2.385, 24.599], [5.628, 3.757, 23.124], [7.269, 5.437, 12.782], [8.683, 4.524, 14.775], [3.88, 6.34, 24.227], [2.141, 8.734, 21.021], [2.128, 3.755, 23.126], [7.218, 7.492, 17.162], [9.127, 9.007, 23.126], [8.041, 1.014, 18.609], [5.63, 5.195, 24.65], [7.435, 2.097, 20.447], [0.409, 7.329, 20.502], [7.376, 7.595, 22.642], [0.38, 6.342, 24.227], [0.375, 7.594, 22.642], [9.128, 7.636, 24.6], [5.605, 8.677, 20.931], [2.06, 10.069, 19.42], [5.629, 10.445, 24.649], [2.125, 4.701, 19.118], [5.694, 1.017, 14.872], [9.076, 8.753, 21.02], [0.352, 3.514, 19.03], [2.125, 7.635, 24.602], [8.498, 8.292, 15.932], [2.127, 9.006, 23.128], [7.379, 6.342, 24.226], [3.872, 7.594, 22.643], [7.346, 3.656, 19.118], [0.378, 1.092, 24.224], [0.378, 10.12, 22.836], [0.401, 2.147, 20.559], [7.222, 6.192, 18.873], [2.111, 0.963, 20.89], [0.28, 10.477, 15.91], [0.374, 2.343, 22.64], [9.01, 4.796, 17.222], [2.118, 3.51, 20.878], [9.136, 4.777, 19.325], [7.296, 7.513, 20.529], [9.128, 10.445, 24.65], [3.871, 2.343, 22.64], [5.614, 4.774, 19.424], [0.379, 4.871, 22.837], [2.128, 10.444, 24.65], [5.572, 6.185, 20.807], [5.625, 2.387, 24.595], [3.925, 3.566, 19.026], [3.905, 7.459, 20.481], [2.13, 5.194, 24.651], [3.878, 1.093, 24.225], [9.125, 2.387, 24.596], [3.878, 4.87, 22.836], [5.625, 7.636, 24.598], [9.128, 3.757, 23.124], [9.108, 6.269, 20.672], [7.378, 1.093, 24.223], [3.877, 10.119, 22.836], [9.164, 3.5, 20.963], [5.604, 3.479, 21.008], [5.627, 9.007, 23.125], [3.895, 2.069, 20.436], [7.373, 2.346, 22.639], [5.714, 1.08, 20.214], [9.21, 10.046, 19.423], [9.129, 5.195, 24.65], [9.155, 0.95, 20.892], [7.379, 4.872, 22.834], [5.519, 8.348, 16.939], [1.956, 4.224, 14.7], [4.013, 6.049, 18.712], [0.384, 6.006, 18.848], [6.081, 0.196, 12.692], [1.865, 4.698, 16.688], [9.181, 3.768, 12.292], [5.65, 0.185, 18.017], [3.398, 8.607, 18.82], [3.489, 0.841, 18.778], [0.209, 6.35, 16.524], [2.097, 10.207, 14.776], [3.602, 7.38, 16.968], [4.468, 9.142, 12.413], [2.188, 6.197, 20.552], [9.322, 9.644, 14.748], [9.848, 1.814, 16.884], [0.364, 8.76, 19.07]]}, "structure_after_r2SCAN": {"cell_angstrom": [10.5, 10.5, 30.0], "elements": "Si O O Si Si O O O O Si O O O Si O Si O Si O O O O Si O Si Si Si Si O O Si O O O Si Si Si Si O O O O Si O O O Si O O O O O O O O Si O O O O O O O O O Si O Si O Si O Si O O O Hf O O Hf O Hf Hf Hf O O Hf Hf O Hf O O O Hf O Hf O O O O O Hf Hf O O Hf O Hf O O O O O O Hf Hf O O Hf O O O O O Hf O Hf O O O Hf O Hf O O O Hf Hf O O Hf O O O O Sc O O Pb O O Pb O O Pb Pb Pb O O Sc Pb O", "tags": "01111010111010101101110001110011001101001000010100111111110111100010000121221121212121122221121111212221221111211112212212112222221221121211212111111111111111111", "positions_angstrom": [[6.169, 8.598, 8.73], [0.692, 0.359, 12.02], [9.7, 3.235, 9.698], [9.785, 10.175, 11.378], [7.929, 4.024, 13.189], [3.147, 6.063, 6.971], [2.627, 5.183, 11.198], [7.966, 6.501, 6.228], [5.49, 8.159, 10.146], [7.84, 6.794, 12.283], [0.232, 0.698, 18.66], [3.481, 0.656, 8.391], [6.98, 2.992, 16.083], [1.668, 5.991, 7.661], [6.688, 7.908, 12.578], [1.436, 3.488, 6.362], [0.574, 8.432, 14.1], [1.477, 1.75, 12.432], [7.749, 8.847, 8.921], [6.594, 5.644, 15.991], [5.043, 1.313, 10.402], [1.256, 7.325, 11.808], [9.06, 3.06, 6.708], [9.16, 4.525, 7.352], [2.323, 1.757, 8.578], [10.212, 3.867, 11.061], [3.904, 5.011, 12.178], [1.508, 6.187, 10.673], [2.502, 4.258, 5.349], [5.231, 5.897, 5.571], [8.807, 7.862, 9.653], [7.014, 2.721, 13.472], [0.892, 1.212, 9.1], [1.892, 6.64, 9.141], [5.228, 7.876, 11.749], [6.886, 1.842, 14.899], [6.396, 6.218, 6.715], [0.394, 7.101, 13.189], [6.425, 4.864, 7.652], [9.197, 1.808, 7.741], [9.258, 7.009, 13.023], [5.918, 7.503, 7.57], [6.14, 3.351, 7.075], [2.119, 2.193, 7.026], [5.834, 2.175, 8.145], [2.997, 2.813, 9.62], [3.899, 4.96, 5.998], [8.154, 0.838, 15.092], [10.445, 3.09, 5.767], [4.702, 3.563, 6.326], [0.845, 5.737, 13.96], [3.042, 1.571, 11.987], [0.104, 5.375, 10.717], [0.965, 3.018, 11.597], [4.721, 6.368, 11.95], [3.919, 2.409, 10.907], [4.648, 3.69, 11.538], [9.163, 0.771, 10.328], [7.493, 2.953, 6.193], [3.517, 4.693, 13.701], [8.081, 6.888, 10.707], [9.908, 8.82, 10.407], [1.464, 2.137, 14.008], [9.209, 6.753, 8.559], [0.376, 6.528, 6.74], [5.028, 0.92, 8.809], [8.856, 9.901, 12.64], [9.854, 1.72, 9.223], [5.696, 10.062, 8.309], [9.309, 6.097, 7.11], [1.32, 4.409, 7.722], [7.677, 4.472, 15.972], [7.228, 10.015, 22.561], [7.516, 8.658, 18.575], [1.974, 2.28, 24.326], [5.478, 3.651, 22.851], [7.19, 5.348, 12.644], [8.594, 4.409, 14.613], [3.73, 6.235, 23.954], [1.995, 8.645, 20.736], [1.978, 3.65, 22.854], [7.07, 7.41, 16.927], [8.977, 8.902, 22.854], [7.903, 0.954, 18.35], [5.481, 5.09, 24.377], [7.283, 2.007, 20.175], [0.268, 7.256, 20.248], [7.226, 7.49, 22.37], [0.23, 6.236, 23.954], [0.225, 7.488, 22.369], [8.978, 7.531, 24.327], [5.455, 8.597, 20.653], [1.913, 9.994, 19.143], [5.48, 10.34, 24.377], [1.983, 4.622, 18.846], [5.533, 0.994, 14.789], [8.935, 8.666, 20.741], [0.198, 3.429, 18.772], [1.975, 7.53, 24.329], [8.48, 8.152, 15.801], [1.977, 8.9, 22.855], [7.23, 6.236, 23.953], [3.723, 7.488, 22.37], [7.205, 3.59, 18.871], [0.228, 0.987, 23.952], [0.228, 10.014, 22.563], [0.254, 2.054, 20.298], [7.064, 6.128, 18.617], [1.962, 0.859, 20.628], [0.173, 10.433, 15.777], [0.224, 2.238, 22.367], [8.874, 4.815, 17.018], [1.972, 3.407, 20.608], [8.99, 4.705, 19.109], [7.143, 7.433, 20.27], [8.978, 10.34, 24.377], [3.721, 2.238, 22.368], [5.467, 4.698, 19.172], [0.23, 4.766, 22.564], [1.979, 10.339, 24.378], [5.427, 6.095, 20.56], [5.475, 2.281, 24.323], [3.782, 3.503, 18.764], [3.767, 7.381, 20.201], [1.981, 5.088, 24.379], [3.728, 0.987, 23.952], [8.975, 2.281, 24.323], [3.728, 4.765, 22.564], [5.476, 7.531, 24.325], [8.978, 3.652, 22.851], [8.944, 6.188, 20.442], [7.229, 0.988, 23.95], [3.727, 10.014, 22.564], [9.018, 3.392, 20.702], [5.449, 3.38, 20.736], [5.477, 8.902, 22.853], [3.736, 1.996, 20.167], [7.224, 2.24, 22.367], [5.556, 0.994, 19.947], [9.056, 9.961, 19.155], [8.979, 5.09, 24.377], [9.006, 0.846, 20.63], [7.229, 4.767, 22.561], [5.403, 8.281, 16.592], [1.912, 4.176, 14.664], [3.913, 6.005, 18.44], [0.219, 5.929, 18.645], [5.984, 0.105, 12.672], [1.78, 4.671, 16.603], [9.094, 3.672, 12.17], [5.479, 0.079, 17.776], [3.285, 8.566, 18.528], [3.311, 0.8, 18.488], [0.081, 6.404, 16.37], [2.026, 10.13, 14.724], [3.49, 7.3, 16.672], [4.385, 9.04, 12.433], [2.066, 6.124, 20.27], [9.238, 9.577, 14.645], [9.738, 1.799, 16.704], [0.215, 8.675, 18.789]]}, "run_times": ["melt and quench of 2 cells with the learned potential PET-MAD, 64 runs (161 atoms): 2,574 to 8,389 s each on 4 vCPUs (AMD EPYC, Intel Xeon).", "r²SCAN relaxation, 128 runs (161 atoms): 114 to 1,259 s each on 16 vCPUs (AMD EPYC, Intel Xeon).", "HSE06 single point, 4 runs (161 atoms): 429 to 962 s each on 16 vCPUs (AMD EPYC, Intel Xeon)."]}